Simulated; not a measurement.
{"formula": "ZrSn2Se4", "space_group": "Pbam", "property": "refractive index and optical absorption", "method": {"name": "r²SCAN+rVV10 by independent particles, moved to HSE06's gap, without excitons, local fields, phonons or spin–orbit coupling", "program": "dft", "known_error": "In our tests on 54 crystals with direct gaps over 1.2 eV, it missed the refractive index measured below the gap by 3% on average, while Abbe numbers were about a quarter too high, and absorption near the edge was often only half the measured."}, "notes": ["Local fields would lower the index and the absorption most for light polarised perpendicular to its chains.", "The onsets share the error of HSE06's gap. In our tests on 150 semiconductors to which it gave 1 to 4 eV, HSE06 missed the measured gap by 0.3 eV on average, and was up to about 1 eV too narrow in ionic ones.", "Coordinates of k are in the reciprocal axes of the conventional cell."], "caution": "Some of these results are doubtful; see the notes after them.", "structure": {"cell": {"a": 7.953, "b": 12.875, "c": 3.896}, "sites": [["Zr", "2a", 0, 0, 0], ["Sn", "4h", 0.1628, 0.3479, 0.5], ["Se", "4g", 0.1099, 0.8011, 0], ["Se", "4h", 0.2237, 0.0505, 0.5]], "relaxed_in": "r²SCAN+rVV10", "starting_structure": "a calculated one from the Alexandria database"}, "values": {"refractive_index_at_long_wavelengths": 3.21, "electronic_permittivity": 10.3, "refractive_index_at_589_nm": 4.29, "refractive_index_at_589_nm_by_polarisation": {"along a": 3.93, "along b": 3.85, "along c": 5.08}, "birefringence_at_long_wavelengths": 0.242, "birefringence_at_589_nm": 1.221, "abbe_number": null, "onset_of_direct_absorption_at_1_per_μm_eV": 1.11, "onset_above_band_gap_eV": 0.1, "onset_of_direct_absorption_at_10_per_μm_eV": 2.08, "direct_absorption_at_589_nm_per_μm": 14, "efficiency_of_an_ideal_solar_cell_0.5_μm_thick_by_direct_absorption_percent": 27.5}, "ground_state": {"method": "r²SCAN+rVV10", "program": "dft", "energy_above_hull_meV_per_atom": 38, "magnetic_order": "none"}, "notes_on_the_results": {"notes": ["Every transition is moved up by 0.30 eV, which makes the least direct gap 1.06 eV, as in HSE06. The band gap in HSE06 is 1.01 eV, and without phonons nothing is absorbed between the two.", "The transition across r²SCAN+rVV10's least direct gap, at a point near k = (0.38, 0, 0), is weak: its Kane energy 2|p|²/m is 0.42 eV, as a mean over polarisations (1.3 along a, 0.01 along b and 0.00 along c). That is summed over the 2 transitions within about 0.03 eV of the lowest. The first transition at that point whose mean Kane energy is 1 eV or more lies 1.04 eV higher.", "Some polarisation reaches 1 per μm at 1.06 eV, and at 2.03 eV all of them do, a spread of 0.97 eV. By axis, it is first reached at 1.06 eV along a, 2.03 eV along b and 1.36 eV along c.", "Up to 8 eV, the mean ε₂, smoothed by 0.1 eV, has peaks of 1.5 at 1.3 eV, 13 at 3.2 eV and 12 at 5.2 eV.", "Light of 589 nm lies above the direct gap, so the index there is the real part of a complex one, which we haven't tested and which can change fast with the wavelength. The mean index rises by 0.2153 from 656 to 486 nm, for an Abbe number of 15.2, which doesn't count, since the crystal absorbs at or near those wavelengths.", "The mean indices, the absorption, its onsets and the efficiency are from n and k averaged over the three principal polarisations, whose permittivities are the eigenvalues of the complex tensor. The electronic permittivity is the mean of those eigenvalues in the static limit, and so needn't be the mean index squared. At 589 nm the three polarisations have indices of 3.85, 3.93 and 5.08, and coefficients 4πk/λ of 2.0, 6.1 and 33 per μm. Where the polarisations differ much, a real film or powder can be far from their mean, depending on its grains' size and orientation.", "Sunlight (AM1.5G) offers 47.5 mA/cm² above the band gap of 1.01 eV, of which a film 500 nm thick on a mirror, with no reflection at its front, absorbs 41.5. With only the radiative loss of a perfect absorber with that gap, a film's efficiency would be 27.5%.", "The remaining notes are on the crystal's structure and ground state.", "At its size, the gap in r²SCAN+rVV10 is typically 20 to 40% too narrow, by our tests, and can be under half the real one."]}, "run_times": {"this_property": ["HSE06 single point with band energies (14 atoms, 48 k-points, bands at 3 k-points): 31 s on 32 vCPUs (AMD EPYC).", "r²SCAN+rVV10 single point with independent-particle optics, 2 runs (14 atoms, 84 k-points): 49 s (1 k-point for the optics, 33 empty bands) and 16 min (81 empty bands, k·p interpolation between the k-points) on 4 vCPUs (AMD EPYC).", "Together these used 85 vCPU-minutes."]}}